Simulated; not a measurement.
{"formula": "VICl", "space_group": "C2/m", "property": "band gap", "method": {"name": "HSE06, without phonons or spin–orbit coupling, but for the values that name the coupling", "program": "dft", "known_error": "In our tests on 44 magnetic insulators of 3d metals, HSE06 missed the measured gap, mostly an edge of absorption, by 0.7 eV on average, and was usually too wide."}, "notes": ["Whether the gap is direct is judged in the zone of the magnetic cell, which is 4 times as large as the crystal's primitive cell and folds its bands.", "Excitations within a partly filled d shell can absorb light far below this gap.", "That is with the moments along c, and is only an estimate, since a magnet's band edges may be other states in the two methods.", "The remaining notes are on the crystal's structure and ground state.", "r²SCAN+U+rVV10 can choose the wrong magnetic order, or give one to a crystal that really has none."], "caution": "The crystal's structure or ground state is in some doubt; see the notes after the results.", "structure": {"cell": {"a": 13.499, "b": 3.846, "c": 6.546, "beta": 88.86}, "sites": [["V", "2a", 0, 0, 0], ["V", "2d", 0, 0.5, 0.5], ["I", "4i", 0.1324, 0, 0.6576], ["Cl", "4i", 0.408, 0, 0.8365]], "relaxed_in": "r²SCAN+U+rVV10 (U = 1 eV on V)", "starting_structure": "a calculated one from the Alexandria database"}, "values": {"band_gap_eV": 3.74, "gap_type": "direct", "least_direct_gap_eV": 3.74, "band_gap_with_spin_orbit_eV": 3.73, "sizes_of_the_largest_moments_within_atomic_spheres_μB": {"V": 2.54}}, "ground_state": {"method": "r²SCAN+U+rVV10", "program": "dft", "energy_above_hull_meV_per_atom": 33, "band_gap_eV": 2.78, "band_gap_with_spin_orbit_eV": 2.77, "magnetic_order": "antiferromagnetic"}, "notes_on_the_results": {"notes": ["The gap with spin–orbit coupling is HSE06's, less the 0.01 eV that the coupling takes from the gap in r²SCAN+U+rVV10 on this structure.", "The remaining notes are on the crystal's structure and ground state.", "In its magnetic order, a distortion shifts atoms by up to 0.04 Å, which is averaged out in the structure that is given."]}, "run_times": {"this_property": ["HSE06 single point with band energies (24 atoms, 12 k-points, bands at 8 k-points, spin-polarised): 1.8 min on 32 vCPUs (Intel Xeon)."]}}